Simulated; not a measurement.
{"formula": "Ca6NiN5", "space_group": "P6_3/mcm", "property": "electronic permittivity and Born charges", "method": {"name": "HSE06 perturbation theory, with the ions held, on the structure from r²SCAN, in its magnetic order and averaged over that order's domains", "program": "dft", "known_error": "In our tests of HSE06 on 15 magnetic insulators, beside four in which it gave no value or didn't finish, the electronic permittivity was typically 6% from the measured one, and no crystal's mean error was much over 10%, except in two compounds of Eu, whose values were 20 and 51% too high."}, "notes": ["The indices and the reflectance, at normal incidence, hold well below the gap and above the vibrations, and the polarisability is by Clausius and Mossotti's relation. A single permittivity is a mean over directions, and the single index and the reflectance follow from the mean electronic permittivity. The principal indices are listed lowest first, and the birefringence is their spread.", "Tensors have x along a and y in the plane of a and b, and a Born tensor is that of the atom at its site's listed position, with a row for each direction of the field. An element's sites are numbered in the structure's order.", "The structure's stability wasn't tested in HSE06.", "The remaining notes are on the crystal's structure and ground state.", "r²SCAN can choose the wrong magnetic order, or give one to a crystal that really has none."], "caution": "Some of these results are doubtful; see the notes after them.", "values": {"electronic_permittivity": 5.45, "refractive_index": 2.34, "principal_refractive_indices": [2.186, 2.407, 2.407], "birefringence": 0.221, "reflectance_below_the_gap": 0.16, "electronic_polarisability_Å3_per_formula_unit": 28.7, "electronic_permittivity_tensor": [[5.79, 0, 0], [0, 5.79, 0], [0, 0, 4.78]], "born_charges_e": [{"site": "Ca", "mean": 2.11, "tensor": [[2.26, 0, -0.15], [0, 1.93, 0], [-0.35, 0, 2.16]]}, {"site": "Ni", "mean": 0.96, "tensor": [[1.96, 0, 0], [0, 1.96, 0], [0, 0, -1.05]]}, {"site": "N1", "mean": -2.98, "tensor": [[-2.87, 0, 0], [0, -2.87, 0], [0, 0, -3.2]]}, {"site": "N2", "mean": -2.56, "tensor": [[-3.8, 0, 0], [0, -2.05, 0], [0, 0, -1.83]]}]}, "structure": {"cell": {"a": 6.166, "c": 12.215}, "sites": [["Ca", "12k", 0.3944, 0, 0.1208], ["Ni", "2a", 0, 0, 0.25], ["N", "4d", "1/3", "2/3", 0], ["N", "6g", 0.7101, 0, 0.25]], "relaxed_in": "r²SCAN", "starting_structure": "a guess, made by putting other elements into another crystal's structure, and relaxing or resizing it with learned potentials"}, "ground_state": {"method": "r²SCAN", "program": "dft", "energy_above_hull_meV_per_atom": 49, "magnetic_order": "antiferromagnetic"}, "notes_on_the_results": {"notes": ["Where the gap without exact exchange is narrow or closed, as it is here, HSE06's electronic permittivity can be far off.", "The remaining notes are on the crystal's structure and ground state.", "In its magnetic order, a distortion strains the crystal by up to 0.7% and shifts atoms by up to 0.07 Å, which is averaged out in the structure that is given.", "Without a U, the gap in r²SCAN of a compound with moments on an open d shell can be several times too narrow."]}, "run_times": {"this_property": ["HSE06 single point (48 atoms, 12 k-points, spin-polarised): 3.5 min on 16 vCPUs (Intel Xeon).", "HSE06 DFPT permittivity and Born charges with their ground state (48 atoms, 12 k-points, further k-points of its own for the field's response, spin-polarised): 39 min on 32 vCPUs (Intel Xeon).", "Together these used 22 vCPU-hours."]}}